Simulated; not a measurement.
{"formula": "Sc5IrAu2", "space_group": "Pbam", "property": "relaxed structure and formation energy", "method": {"name": "r²SCAN", "program": "our DFT code", "known_error": "On alloys and other crystals with few anions or none in our tests, it missed measured formation enthalpies by 0.05 eV per atom and volumes by 1.5% on average. Its competing phases and elements may have used any of our builds. Put on one zero, their energies agreed within 0.13 meV per atom in nine of ten, but about one magnetic run in fifty ended in another state."}, "notes": ["A learned potential took the relaxation's first steps, and DFT finished it. No distortion of lower symmetry was looked for, except any that an order of spins or orbitals brings, so the crystal may be unstable against one.", "The values with spin–orbit coupling rest on a further run, with no atom moved. All the others leave it out. In our tests on six compounds, our DFT code and VASP differed by 0.01 eV per atom on average in the coupling's effect on the formation energy.", "The hull is built from a list of measured and predicted phases of these elements, in the same method. Most of those were relaxed by a learned potential and then loosely by DFT, which in a few left the potential's cell as it was.", "In our tests the cohesive energies of 22 transition metals missed by 0.4 eV per atom on average, and a compound carries its elements' errors in proportion.", "The states at the Fermi level are averaged over about 0.1 eV.", "A label such as Sc1 counts that element's sites, in the structure's order.", "The formation energy is relative to hcp Sc (ferromagnetic in r²SCAN, unlike the real metal; the moments lower that metal by about 40 meV per Sc atom), fcc Ir and fcc Au.", "Our list of phases has no other structure of this formula, so none was compared."], "values": {"formation_energy_eV_per_atom": -0.798, "energy_above_hull_meV_per_atom": 19, "cohesive_energy_eV_per_atom": 5.06, "band_gap_eV": 0.0, "states_at_fermi_level_per_eV_per_atom": 0.76, "unenhanced_sommerfeld_coefficient_mJ_per_K2_per_mol_of_atoms": 1.78, "density_g_per_cm3": 8.32, "volume_Å3_per_atom": 20.22, "magnetic_order": "none", "formation_energy_with_spin_orbit_eV_per_atom": -0.819, "band_gap_with_spin_orbit_eV": 0.0, "states_at_fermi_level_with_spin_orbit_per_eV_per_atom": 0.72, "dimensions_of_bonding": 3, "is_polar": false, "nearest_neighbours_Å": {"Sc–Ir": 2.54, "Sc–Au": 2.71}, "neighbours": {"Sc1": "4 Au at 2.91 Å, 2 Ir at 3.18 Å and 8 Sc (2 at 3.26, 4 at 3.28 and 2 at 3.29 Å)", "Sc2": "1 Ir at 2.54 Å, 4 Au (2 at 2.94 and 2 at 3.12 Å) and 8 Sc at 3.26 to 3.34 Å", "Sc3": "3 Au (1 at 2.71, 1 at 2.84 and 1 at 3.13 Å), 2 Ir at 2.76 Å and 7 Sc at 3.04 to 3.34 Å", "Ir": "8 Sc (2 at 2.54, 4 at 2.76 and 2 at 3.18 Å) [distorted cube]", "Au": "9 Sc at 2.71 to 3.13 Å"}, "shortest_distances_of_other_pairs_Å": {"Au–Au": 3.54, "Ir–Au": 3.87}, "lowest_mixture_of_other_formulas": [{"formula": "Sc2Au", "space_group": "Pnma", "share_of_atoms": 0.75, "formation_energy_eV_per_atom": -0.715, "structure_is_from": "the Materials Project"}, {"formula": "ScIr", "space_group": "Pm-3m", "share_of_atoms": 0.25, "formation_energy_eV_per_atom": -1.122, "structure_is_from": "the Materials Project"}], "energy_above_that_mixture_meV_per_atom": 19}, "structure": {"cell": {"a": 6.357, "b": 11.039, "c": 4.611}, "sites": [["Sc", "2a", 0, 0, 0], ["Sc", "4g", 0.147, 0.2858, 0], ["Sc", "4h", 0.1724, 0.5953, 0.5], ["Ir", "2c", 0, 0.5, 0], ["Au", "4h", 0.0878, 0.8479, 0.5]], "relaxed_in": "r²SCAN", "before_relaxation": {"source": "a calculated one from the Alexandria database", "space_group": "Pbam", "cell": {"a": 6.311, "b": 11.155, "c": 4.643}, "sites": [["Sc", "2a", 0, 0, 0], ["Sc", "4g", 0.1458, 0.2841, 0], ["Sc", "4h", 0.1688, 0.5966, 0.5], ["Ir", "2c", 0, 0.5, 0], ["Au", "4h", 0.0927, 0.8493, 0.5]]}}, "notes_on_the_results": {"notes": ["No lower state came from starting with parallel or opposed spins."]}, "run_times": {"relaxation_and_ground_state": ["The learned potential PET-MAD, first guess at the structure, which DFT may not use (16 atoms): 12 s on 4 vCPUs (Intel Xeon).", "Our DFT code, r²SCAN single point, 2 runs (16 atoms): 15 s (96 k-points, light settings) and 25 s (36 k-points, spin-polarised) on 4 vCPUs (AMD EPYC).", "Our DFT code, r²SCAN single point, 11 runs (16 atoms): from 9 s to 35 s (both of those: 96 k-points, spin-polarised, light settings) on 16 vCPUs, summing to 3.6 min.", "Our DFT code, r²SCAN relaxation (16 atoms, 120 k-points, 6 steps): 29 s on 16 vCPUs (Intel Xeon).", "Our DFT code, r²SCAN single point with band energies (16 atoms, 140 k-points, bands at 148 k-points): 40 s on 16 vCPUs (Intel Xeon).", "Our DFT code, r²SCAN single point with density of states (16 atoms, 64 k-points, 512-point k-mesh for the density of states): 24 s on 16 vCPUs (Intel Xeon).", "Our DFT code, r²SCAN+SOC single point with density of states (16 atoms, 64 k-points, 512-point k-mesh for the density of states): 59 s on 16 vCPUs (Intel Xeon).", "Together these used 1.7 vCPU-hours."]}}